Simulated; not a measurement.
{"material": "amorphous Si₄₉Al₃₂P₁₉ oxide", "nominal_atomic_percent": {"Al": 10.9, "O": 65.93, "P": 6.47, "Si": 16.7}, "how_its_cells_were_made": "The learned potential PET-MAD-S 1.6 cooled 6 melts of about 102 atoms (starting temperature 4000 to 4400 K) at 89 to 98 K/ps, with its pressure corrected to DFT's, to 45% of their starting temperature, and then to 300 K in a few ps. VASP, in r²SCAN+rVV10 without spin, then relaxed each glass's atoms and volume at 0 K. Springs kept the hot anions from pairing. So fast a quench leaves more disorder than a real glass has, and the composition may really crystallise or unmix.", "cells": 6, "density": {"method": "The volume that VASP's r²SCAN+rVV10 gave after the learned potential's quench.", "known_error": "It was 4% from the measured density (root mean square) in 45 oxide glasses and dense films.", "g_per_cm3": 2.37}, "thermal_conductivity": {"method": "Calculated by the harmonic theory of Allen and Feldman, in r²SCAN+rVV10 without spin, by our plane-wave PAW DFT code. That relaxed each cell's atoms again at its volume, to 0.003 eV/Å, and found its force constants by perturbation theory, at 500 eV and Γ. They were interpolated to 4×4×4 wavevectors, with the long-ranged forces of the Born charges. A mode's diffusivity sums its couplings to the others by the heat flux, and we gave that sum's delta function a Gaussian's standard deviation of 1.5 meV, which is four spacings of the lower half of the modes. The modes have Bose–Einstein statistics, and the structure is frozen at every temperature. Anharmonicity, the long free paths of sound waves, any electrons' heat and a film's interfaces are left out.", "known_error": "It usually reads low, and it failed its check on films. For about 55 bulk oxide glasses at room temperature, it gave a median 0.8 of the measured value, and 0.65 to 1.1 for eight in ten. About a quarter of those were measured as diffusivities, which we multiplied by our own heat capacities. For 19 oxide and nitride films the median was 0.8 too, but that range was 0.5 to 1.6, and it predicted the changes between one laboratory's films no better than assuming none. In–Zn and In–Ga–Zn oxides read 0.45 to 0.75, and no oxide of Hf or Zr could be checked. Other temperatures are nearly unchecked, and the cold values can be much lower still, as Si₃N₄'s was at 100 K.", "numerical_tests": "In tests on three to fourteen oxide cells each, other k-points, a higher cutoff or HSE06 moved the value at 300 K by under 2%. Twice the atoms moved Al₂O₃'s by 2%, and SiO₂'s by −1 ± 8%. VASP's force constants, with our own sum, agreed within 3% in two cells.", "at_300_k_w_per_m_k": 0.885, "its_standard_error_over_the_cells": 0.02, "by_cell_at_300_k_w_per_m_k": {"1": 0.808, "2": 0.865, "3": 0.872, "4": 0.975, "5": 0.888, "6": 0.902}, "thermal_diffusivity_at_300_k_mm2_per_s": 0.502, "by_temperature_w_per_m_k": {"100 K": 0.443, "150 K": 0.614, "200 K": 0.733, "250 K": 0.82, "300 K": 0.885, "400 K": 0.975, "500 K": 1.03, "600 K": 1.07}}, "minimum_thermal_conductivity": {"method": "Cahill and Pohl's formula, for comparison, with the speeds of sound from Voigt's averages of VASP's r²SCAN+rVV10 elastic constants. For those a learned potential proposed how the ions follow a strain.", "known_error": "For about 75 oxides and nitrides, the value at 300 K was a median 1.0 times the measured one, and 0.7 to 1.6 for eight in ten. Such cells' Young's moduli average about a fifth under the measured ones, so the speeds are probably a tenth low.", "longitudinal_and_transverse_speeds_km_per_s": [5.77, 3.39], "at_300_k_w_per_m_k": 1.0, "at_high_temperature_w_per_m_k": 1.2}, "thermodynamics": {"method": "Our harmonic sums over the same r²SCAN+rVV10 modes of our DFT code, at constant volume.", "known_error": "They weren't checked against measurements. They leave out anharmonicity, expansion, the glass transition and the configurational entropy.", "heat_capacity_j_per_g_k": {"100 K": 0.265, "150 K": 0.417, "200 K": 0.547, "250 K": 0.655, "300 K": 0.745, "400 K": 0.881, "500 K": 0.974, "600 K": 1.04}, "vibrational_entropy_at_300_k_j_per_k_and_mole_of_atoms": 14.4, "zero_point_energy_mev_per_atom": 102.0}, "vibrations": {"method": "Our sums over the same harmonic r²SCAN+rVV10 modes and Allen–Feldman diffusivities of our DFT code, with the cells pooled. A participation ratio is 1 where all atoms share a mode's energy equally.", "known_error": "They weren't checked against measurements. In four cells of various glasses, VASP's wavenumbers agreed within about 5 cm⁻¹ (root mean square). So small a cell describes the lowest band poorly, and overstates a localised mode's participation ratio.", "columns": ["per cent of the modes", "their mean diffusivity in mm²/s", "per cent of the conductivity at 300 K", "their mean participation ratio at Γ", "per cent of the infrared intensity at Γ, by the Born charges of every cell"], "by_wavenumber_per_cm": {"0 to 100": [6.2, 0.915, 18.6, 0.47, 0.1], "100 to 200": [11.6, 0.756, 27.8, 0.49, 0.5], "200 to 300": [12.1, 0.554, 19.7, 0.47, 1.8], "300 to 400": [13.0, 0.424, 14.5, 0.46, 5.0], "400 to 500": [11.3, 0.315, 8.2, 0.44, 10.5], "500 to 600": [6.8, 0.293, 3.8, 0.37, 4.7], "600 to 700": [6.5, 0.313, 3.2, 0.35, 5.6], "700 to 800": [7.7, 0.214, 2.1, 0.28, 6.6], "800 to 900": [4.3, 0.121, 0.5, 0.16, 5.6], "900 to 1000": [2.7, 0.058, 0.1, 0.06, 8.8], "1000 to 1100": [7.0, 0.153, 0.6, 0.15, 25.6], "1100 to 1200": [7.3, 0.254, 0.8, 0.2, 19.6], "1200 to 1300": [3.2, 0.246, 0.3, 0.12, 5.1], "1300 to 1400": [0.3, 0.017, 0.0, 0.02, 0.6]}}, "dielectric_response": {"method": "Perturbation theory in r²SCAN+rVV10 by our DFT code, on a shifted 2×2×2 mesh, with the ions' part from the harmonic modes at Γ. One soft mode can dominate that part in a cell, so these are medians over every cell.", "known_error": "These weren't themselves checked against measurements. In 356 oxide cells both constants were a median 2% above those of a method in VASP, whose static constant erred by about 25% against measured oxides. That one was 1.6 to 1.8 times too high for five of nine films with much La or Zr, and only 0.4 to 0.6 of the four highest measured constants, those of Nb₂O₅, SrTa₂O₆, LaLuO₃ and a bismuth borate.", "electronic_dielectric_constant": 2.23, "static_dielectric_constant": 4.47, "mean_born_charges_e": {"Al": 2.72, "O": -1.6, "P": 3.52, "Si": 3.19}}, "run_times": ["r²SCAN+rVV10 relaxation, perturbation theory with a field and Allen–Feldman sums in our DFT code, 6 runs (97 to 103 atoms): 359 to 514 s each on 16 vCPUs (AMD EPYC)."]}